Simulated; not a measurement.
{"formula": "Ca3MgIr3", "space_group": "Cmcm", "property": "electric field gradients and quadrupole couplings", "method": {"name": "r²SCAN", "program": "dft", "known_error": "These runs use the DFT code's usual PAW data, as the ground state did."}, "notes": ["The gradients are for atoms at rest. Vzz is the tensor's principal value of largest size. A coupling is the size of eQVzz/h, for the isotope's tabulated quadrupole moment Q (Stone, IAEA, INDC(NDS)-0833, 2021). A site's number counts its element's sites in the structure's order.", "Spin–orbit coupling is left out, which can move the gradients at and beside Ir. In our tests it moved some heavy elements' by next to nothing, and Bi's in Bi₂Se₃ by over half.", "The gradients are those of the magnetic state, whose order, uneven filling of the orbitals or slight distortion can give a site a gradient or an asymmetry that the structure's symmetry forbids. Where it makes a site's atoms differ, the largest is given. An NQR line leaves out the hyperfine field of that order, which would split it."], "caution": "Some of these results are doubtful; see the notes after them.", "values": {"sites": {"Ca1": {"Vzz_1e21_V_per_m2": 1.67, "asymmetry": 0.38, "isotope": "43Ca", "quadrupole_coupling_size_MHz": 1.64, "highest_NQR_line_MHz": 0.347}, "Ca2": {"Vzz_1e21_V_per_m2": 3.14, "asymmetry": 0.95, "isotope": "43Ca", "quadrupole_coupling_size_MHz": 3.1, "highest_NQR_line_MHz": 0.599}, "Mg": {"Vzz_1e21_V_per_m2": -4.26, "asymmetry": 0.47, "isotope": "25Mg", "quadrupole_coupling_size_MHz": 20.5, "highest_NQR_line_MHz": 5.91}, "Ir1": {"Vzz_1e21_V_per_m2": -12.5, "asymmetry": 0.72, "Vzz_axis": "along b", "isotope": "191Ir", "quadrupole_coupling_size_MHz": 248, "highest_NQR_line_MHz": 134}, "Ir2": {"Vzz_1e21_V_per_m2": -26.3, "asymmetry": 0.3, "Vzz_axis": "towards a neighbouring Ir", "isotope": "191Ir", "quadrupole_coupling_size_MHz": 520, "highest_NQR_line_MHz": 264}}}, "structure": {"cell": {"a": 4.49, "b": 10.437, "c": 13.274}, "sites": [["Ca", "4c", 0, 0.0074, 0.25], ["Ca", "8f", 0, 0.28, 0.6104], ["Mg", "4a", 0, 0, 0], ["Ir", "4c", 0, 0.3155, 0.25], ["Ir", "8f", 0, 0.4338, 0.0866]], "relaxed_in": "r²SCAN", "starting_structure": "a guess, made by putting other elements into another crystal's structure, and relaxing or resizing it with learned potentials"}, "ground_state": {"method": "r²SCAN", "program": "dft", "energy_above_hull_meV_per_atom": 0, "magnetic_order": "antiferromagnetic", "kind_of_order_is_decided_in_this_method": false}, "notes_on_the_results": {"notes": ["By Löwdin's projections in the DFT code, Ir1's d orbitals hold 8.17 electrons, and dxy + dx²−y² − (dxz + dyz)/2 − dz² is −0.14, with z along the axis of Vzz; Ir2's d orbitals hold 8.29 electrons, and dxy + dx²−y² − (dxz + dyz)/2 − dz² is +0.43, with z along the axis of Vzz. These counts move charge from anions to cations, so they compare only between sites with like neighbours, and to about 0.03 electron. A positive imbalance makes Vzz more positive, but uneven p orbitals, which aren't counted, often outweigh it.", "The gradient at Ir1 and Ir2 is less sure than the known error says.", "At Ca1, Ca2 and Mg, a coarser mesh of k-points may change the gradient by up to a quarter, or by 0.04 × 10²¹ V/m² where it is small.", "Where the asymmetry is near 1, Vzz's sign and axis say little.", "The remaining notes are on the crystal's structure and ground state.", "The magnetic order is undecided, since the lowest states are too close to rank with confidence. DFT often gives a metal weak moments that the real one lacks, so this one's may not be real.", "Spin–orbit coupling takes the ground state's density of states at the Fermi level from 0.29 to 0.44 per eV per atom.", "Spin–orbit coupling takes the ground state's largest spin moment from 0.25 to 0.14 μB."]}, "run_times": {"this_property": ["r²SCAN single point with electric field gradients (28 atoms, 162 k-points, spin-polarised): 2.8 min on 16 vCPUs (Intel Xeon).", "r²SCAN single point with electric field gradients on a coarser k-mesh as a check (28 atoms, 84 k-points, spin-polarised): 48 s on 16 vCPUs (Intel Xeon).", "r²SCAN single point (28 atoms, 144 k-points, spin-polarised): 95 s on 16 vCPUs (AMD EPYC).", "Together these used 83 vCPU-minutes."]}}